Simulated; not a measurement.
{"formula": "Y6ZrO12", "space_group": "R-3", "property": "electric field gradients and quadrupole couplings", "method": {"name": "r²SCAN", "program": "dft", "known_error": "In our tests on 74 crystals, none a known magnet or with a U, 83 quadrupole couplings lay typically 10% from the measured ones, but small ones can be far off, and in four salts with nearly degenerate d orbitals Fe's Mössbauer splittings were mostly 1.6 to 3 times too large."}, "notes": ["The gradients are for atoms at rest. Vzz is the tensor's principal value of largest size. A coupling is the size of eQVzz/h, for the isotope's tabulated quadrupole moment Q (Stone, IAEA, INDC(NDS)-0833, 2021). A site's number counts its element's sites in the structure's order.", "The remaining notes are on the crystal's structure and ground state.", "Where the moments lie on non-metals, the gap in r²SCAN can be far narrower than a hybrid functional's.", "r²SCAN can choose the wrong magnetic order, or give one to a crystal that really has none."], "caution": "Some of these results are doubtful; see the notes after them.", "structure": {"cell": {"a": 9.898, "c": 9.268}, "sites": [["Y", "18f", 0.0588, 0.2649, 0.655], ["Zr", "3a", 0, 0, 0], ["O", "18f", 0.0403, 0.2039, 0.8918], ["O", "18f", 0.0475, 0.2263, 0.3981]], "relaxed_in": "r²SCAN", "starting_structure": "a calculated one from the Alexandria database"}, "values": {"sites": {"Y": {"Vzz_1e21_V_per_m2": 4.87, "asymmetry": 0.88}, "Zr": {"Vzz_1e21_V_per_m2": 14.3, "asymmetry": 0.22, "isotope": "91Zr", "quadrupole_coupling_size_MHz": 60.8, "highest_NQR_line_MHz": 18.1}, "O1": {"Vzz_1e21_V_per_m2": 1.98, "asymmetry": 0.88, "isotope": "17O", "quadrupole_coupling_size_MHz": 1.23, "highest_NQR_line_MHz": 0.33}, "O2": {"Vzz_1e21_V_per_m2": 11.8, "asymmetry": 0.14, "isotope": "17O", "quadrupole_coupling_size_MHz": 7.28, "highest_NQR_line_MHz": 2.18}}}, "ground_state": {"method": "r²SCAN", "program": "dft", "energy_above_hull_meV_per_atom": 76, "magnetic_order": "ferromagnetic"}, "notes_on_the_results": {"notes": ["By Löwdin's projections, O1's p orbital along the axis of Vzz holds 1.66 electrons, and the two across it 1.68 each on average; O2's p orbital along the axis of Vzz holds 1.38 electrons, and the two across it 1.74 each on average. These counts move charge from anions to cations, so they compare only between sites with like neighbours, and to about 0.03 electron. In our tests such counts followed large changes of a gradient, but not always those of about 10%.", "The gradients are those of the magnetic state, whose order, uneven filling of the orbitals or slight distortion can give a site a gradient or an asymmetry that the structure's symmetry forbids. Where it makes a site's atoms differ, the largest is given. Vzz runs from +1.68 to +1.98 at O1, from ±2.2 to 11.8 at O2 and from −3.34 to +4.87 at Y. An NQR line leaves out the hyperfine field of that order, which would split it.", "Where the asymmetry is near 1, Vzz's sign and axis say little.", "The remaining notes are on the crystal's structure and ground state.", "The gap depends on the magnetic order: on the k-points of the final runs in r²SCAN, an order with opposed spins at +8.2 meV per magnetic atom has a gap about 0.3 eV wider than the given order's.", "A distortion to a lower symmetry strains the crystal by up to 1.9% and shifts atoms by up to 0.09 Å, which is averaged out in the structure that is given."]}, "run_times": {"this_property": ["r²SCAN single point with electric field gradients (38 atoms, 216 k-points, spin-polarised): 5.4 min on 16 vCPUs (Intel Xeon).", "r²SCAN single point (38 atoms, 216 k-points, spin-polarised): 4.7 min on 16 vCPUs (Intel Xeon).", "Together these used 2.7 vCPU-hours."]}}